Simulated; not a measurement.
{"formula": "Mn2Rh9Cu", "space_group": "P4/mmm", "property": "orbital make-up of the electronic states", "method": {"name": "r²SCAN, with Löwdin's projections of the states", "program": "our DFT code", "known_error": "In our tests on 61 crystals, our DFT code and VASP agreed within 0.05 eV on a centre and 1 point on a share nine times in ten, but another choice of orbitals often changes a share by 10 to 60% of itself, and typically moves a centre by 0.1 eV, or by 0.3 for an early metal's d and 0.7 for a metal's p."}, "notes": ["Our DFT code projects the states on free atoms' orbitals, made orthogonal by Löwdin's method, and our own script averages over energy, so counts and shares are approximate.", "A shell's centre is the mean energy of the middle 80% of its filled states, over all its element's atoms, and its marks are the means around their 10% and 90% points. Its count includes its share of the bonds, so a formally empty shell has one too.", "Energies are from the Fermi level, and states are counted down to −12 eV. A shell may have gaps between its marks, so its centre is a mean and needn't be a level. Weight in a distant band can pull a mark far out, and the centre too.", "Densities of states are of both spins, and are converged to about 5%, except beside narrow peaks and in dips. Those at the Fermi level are averaged over about 0.1 eV, so beside a steep edge they take in its tail.", "The rest of the states lies in shells that aren't named, such as most elements' outer s, or in no orbital, as between the atoms. Most metals' empty p shells aren't projected on, so their neighbours' counts and shares take in part of that weight.", "The remaining notes are on the crystal's structure and ground state.", "r²SCAN can give a metal moments that are too large, or that the real one lacks, and can choose the wrong order."], "caution": "The crystal's structure or ground state is in some doubt; see the notes after the results.", "structure": {"cell": {"a": 3.791, "c": 11.326}, "sites": [["Mn", "2g", 0, 0, 0.3318], ["Rh", "1c", 0.5, 0.5, 0], ["Rh", "2e", 0, 0.5, 0.5], ["Rh", "2h", 0.5, 0.5, 0.3328], ["Rh", "4i", 0, 0.5, 0.1656], ["Cu", "1a", 0, 0, 0]], "relaxed_in": "r²SCAN", "starting_structure": "a calculated one from the Alexandria database"}, "values": {"filled_shells": {"Mn 3d": {"electrons_per_atom": 5.5, "centre_eV": -2.76, "lower_mark_eV": -4.9, "upper_mark_eV": -0.7}, "Rh 4d": {"electrons_per_atom": 8.3, "centre_eV": -2.76, "lower_mark_eV": -5.1, "upper_mark_eV": -0.5}, "Cu 3d": {"electrons_per_atom": 9.7, "centre_eV": -2.67, "lower_mark_eV": -4.3, "upper_mark_eV": -1.1}}, "states_at_the_fermi_level_per_eV_per_atom": 1.2, "mean_states_per_eV_per_atom_in_ranges_from_the_fermi_level": {"−1.5 to 0 eV": 1.47, "−0.3 to 0 eV": 1.43, "0 to 0.3 eV": 0.94, "0 to 1.5 eV": 0.8}, "shares_at_the_fermi_level_percent": {"Rh 4d": 81, "Mn 3d": 8, "Cu 3d": 3, "the rest": 7}, "states_at_the_fermi_level_per_eV_per_atom_of_its_element": {"Mn 3d": 0.6, "Rh 4d": 1.3, "Cu 3d": 0.5}}, "ground_state": {"method": "r²SCAN", "program": "our DFT code", "energy_above_hull_meV_per_atom": 43, "magnetic_order": "antiferromagnetic"}, "notes_on_the_results": {"notes": ["Within 1.5 eV of the Fermi level the density of states, per eV and atom and averaged over about 0.1 eV, is highest (1.61) at −0.85 eV. Within 1.5 eV of the Fermi level it is lowest (0.41) at the upper end of that range.", "The remaining notes are on the crystal's structure and ground state.", "In its magnetic order, a distortion strains the crystal by up to 0.3%, which is averaged out in the structure that is given."]}, "run_times": {"this_property": ["Our DFT code, r²SCAN single point with density of states (24 atoms, 225 k-points, 1,377-point k-mesh for the density of states, spin-polarised): 14 min on 16 vCPUs (Intel Xeon)."]}}